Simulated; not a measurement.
{"material": "amorphous SiO₂/largely crystalline HfO₂ with an oxide layer of 50% Ba and 50% In, at 3.6×10¹⁴ cations/cm²", "family": "thinner and thicker dipole layers between amorphous silica and largely crystalline hafnia", "design": {"dopant": "Ba", "codopant": "In", "share": 50, "cations": 4}, "added_cations_1e14_per_cm2": {"Ba": 1.81, "In": 1.81}, "method": "Learned potentials made this structure. NEP89 quenched the two films, and PET-MAD relaxed them, and then, with every mass set to 25 u, melted the middle of the stack at 5000 K, held it at 3200 K for 4.5 ps, cooled it to 1400 K in 9 ps and then to 100 K, and relaxed it. r²SCAN at 500 eV (PAW, Γ point, dipole correction) then relaxed it for up to 12 steps, towards 0.12 eV/Å. Atoms tagged 0 stayed where the potentials put them, and those tagged 2 moved as one body. The undoped stacks' and crystalline oxides' values were calculated beforehand in the DFT code, with the same PAW files. A threshold shift is the vacuum step of a blank, which is the same stack with a layer of HfO₂, less this stack's. The blank's layer has as many cations as this one. What HSE06 adds to the blank is taken from a blank with eight. No cell was tested for whether bonds still join the silica to the hafnia.", "check_against_measurements": "At this dose the method failed its check. With La, Al and Y, mean shifts from the blank were 0.165 V off, where predicting no shift gives 0.166, though the three came out in the measured order. From the stack with no layer, which wasn't the check's zero, they were 0.05 V off. The measured values were interpolated or scaled from other doses, and the other elements and quantities are unchecked at this one. No measured shift was compared for Ba. No measured shift was compared for In.", "limits": "There is no silicon channel, gate metal or fixed charge, and the layer was put at the interface by hand. The potentials have no explicit long-range electrostatics. PET-MAD's energies favour large dipoles more than r²SCAN's do, so it probably exaggerates differences between layers. The slab's free faces can set its gap. The melt's height is fixed by an assumed volume for each oxide, which the added thickness mostly repeats.", "note": "This is one small glass. Its step scatters from glass to glass by 0.6 to 1.2 V, depending on the layer, so only the mean of many is a prediction. A state's shares are as the DFT code divides it among the atoms, and another division would give other shares.", "zero_of_the_shifts": "The blank only adds HfO₂ to HfO₂, which should shift nothing, yet its vacuum step lies 0.21 ± 0.05 V from that of the stack with no layer, for an unknown cause. So the zero of these shifts is unsure by about that much, and those from the blank were mostly more negative than the measured ones.", "threshold_shift_of_all_cells_V": {"mean": -0.468, "standard_error": 0.082, "cells": 128, "mean_from_the_stack_with_no_layer": -0.255}, "r2SCAN": {"vacuum_step_hafnia_less_silica_eV": -1.42, "slab_gap_eV": 3.552, "highest_filled_state_shares": {"O": 0.94, "Si": 0.04, "Hf": 0.0, "Ba": 0.01, "In": 0.0}, "lowest_empty_state_shares": {"O": 0.56, "Si": 0.06, "Hf": 0.05, "Ba": 0.02, "In": 0.32}, "threshold_shift_V": -0.459, "largest_force_left_eV_per_angstrom": 0.115, "dopants": {"Ba": {"effective_coordination_number": 4.78, "oxygen_bond_angstrom": 2.701, "share_of_its_oxygens_on_Si": 0.64, "share_of_its_oxygens_on_Hf": 0.45}, "In": {"effective_coordination_number": 4.21, "oxygen_bond_angstrom": 2.064, "share_of_its_oxygens_on_Si": 0.75, "share_of_its_oxygens_on_Hf": 0.38}}, "Si_O_Si_bridges": 42, "oxygens_on_one_Si": 12, "O_O_bonds": 0}, "structure_from_the_learned_potentials": {"cell_angstrom": [10.5, 10.5, 28.0], "elements": "O Si Si O O Si Si O O Si O O O O O O Si Si O O O O O Si O O O O O Si O O Si Si Si O O O O O Si O Si O O Si O Si O O O O O O Si Si Si O Si O Si O O O O O Si Si Si O O O O O Hf O O O O O Hf O Hf O Hf O O O O Hf O O O O O Hf O Hf Hf O Hf O O Hf Hf O O O O Hf O O Hf O O Hf Hf O Hf Hf O Hf Hf O O O Hf O O O O Hf O Hf O O Hf Hf O O O O O O O Ba O In O O O Ba In", "tags": "100010010110110111110011000011111010011100101100100110011100101100100111222212212121221211222221122221211212112212211212111111212112211222111111111111111", "positions_angstrom": [[4.487, 2.672, 11.298], [0.858, 0.258, 6.587], [0.683, 7.931, 6.239], [0.767, 7.976, 7.87], [6.524, 2.433, 12.861], [5.648, 7.048, 6.494], [1.409, 3.101, 6.652], [4.297, 6.781, 13.633], [6.904, 7.275, 5.442], [4.011, 4.228, 11.41], [9.521, 0.899, 11.729], [8.52, 2.298, 8.115], [5.306, 5.024, 12.047], [5.536, 0.287, 11.747], [2.857, 6.079, 7.959], [9.716, 9.47, 13.011], [2.351, 7.15, 15.747], [5.917, 1.857, 11.526], [6.755, 1.47, 15.422], [2.222, 8.876, 9.908], [10.346, 3.455, 6.394], [1.143, 9.414, 5.705], [2.85, 4.69, 12.542], [9.23, 9.769, 11.404], [4.306, 6.373, 5.838], [8.108, 4.556, 6.893], [7.948, 8.412, 7.526], [8.141, 2.042, 5.642], [7.636, 9.246, 11.483], [7.958, 2.852, 9.53], [0.662, 5.17, 9.33], [1.876, 6.335, 14.367], [5.485, 5.661, 13.588], [8.178, 8.204, 5.906], [6.041, 9.452, 10.986], [1.36, 10.481, 8.11], [1.685, 6.778, 5.712], [3.267, 4.518, 9.999], [6.251, 9.637, 9.433], [2.843, 9.81, 12.319], [8.206, 0.493, 6.195], [6.148, 6.028, 7.642], [10.024, 0.594, 13.302], [6.993, 0.261, 7.29], [9.921, 4.999, 15.548], [3.087, 8.644, 11.275], [1.627, 2.932, 8.239], [8.802, 3.104, 6.718], [10.092, 9.341, 10.06], [5.395, 8.51, 7.223], [6.852, 3.969, 9.144], [9.184, 3.601, 10.299], [4.765, 8.441, 11.132], [9.749, 0.4, 6.71], [2.838, 5.842, 6.365], [2.118, 4.686, 8.86], [9.69, 5.198, 10.106], [0.981, 0.985, 13.812], [6.639, 9.308, 7.959], [1.596, 1.596, 6.019], [8.064, 2.412, 15.266], [2.412, 4.269, 6.08], [6.863, 6.407, 13.919], [7.064, 1.805, 10.371], [9.667, 7.594, 5.716], [8.064, 9.692, 5.2], [2.854, 6.283, 13.074], [0.899, 9.18, 8.96], [7.376, 5.182, 8.21], [8.565, 5.89, 9.106], [7.812, 3.889, 14.714], [2.502, 7.202, 11.816], [4.594, 6.47, 20.988], [4.264, 8.219, 22.799], [3.115, 9.97, 22.373], [7.072, 4.72, 22.753], [2.761, 8.655, 15.397], [9.517, 8.223, 22.796], [7.115, 9.973, 20.793], [0.734, 2.79, 17.237], [0.451, 1.22, 21.267], [3.422, 6.297, 16.668], [5.708, 4.719, 21.274], [9.058, 6.33, 17.488], [3.118, 2.969, 22.371], [1.82, 4.725, 22.749], [0.708, 9.974, 17.171], [7.121, 6.464, 20.791], [9.079, 1.455, 14.352], [7.153, 9.885, 18.623], [4.591, 2.97, 20.98], [4.59, 9.973, 20.988], [9.842, 6.473, 20.983], [1.819, 1.22, 22.739], [9.516, 4.725, 22.8], [2.041, 9.835, 18.728], [3.23, 8.292, 18.668], [8.371, 6.47, 22.376], [5.706, 1.222, 21.278], [9.514, 1.216, 22.795], [8.37, 2.971, 22.381], [8.734, 2.635, 16.791], [1.866, 2.974, 20.787], [2.228, 3.0, 18.583], [4.759, 4.793, 17.348], [7.121, 2.97, 20.795], [3.557, 3.14, 17.046], [9.842, 2.974, 20.991], [0.751, 1.182, 19.199], [9.974, 1.081, 17.623], [9.836, 9.97, 20.978], [7.075, 8.22, 22.745], [8.105, 5.948, 15.495], [1.866, 9.967, 20.786], [1.87, 6.47, 20.786], [7.287, 2.871, 18.725], [9.991, 4.452, 17.461], [4.26, 1.224, 22.799], [7.365, 6.5, 18.729], [3.118, 6.469, 22.374], [3.322, 4.859, 18.835], [4.836, 1.292, 17.21], [2.204, 6.615, 18.655], [6.542, 6.001, 16.865], [0.824, 4.799, 18.96], [5.01, 4.587, 14.759], [0.457, 4.724, 21.272], [8.831, 7.818, 15.482], [1.823, 8.222, 22.743], [9.882, 5.767, 11.558], [0.673, 8.163, 19.135], [8.369, 9.969, 22.375], [7.072, 1.224, 22.754], [9.813, 8.304, 17.234], [6.089, 8.121, 19.165], [4.262, 4.716, 22.794], [0.455, 8.224, 21.268], [5.704, 8.221, 21.275], [8.517, 4.416, 18.835], [5.884, 1.244, 19.109], [5.954, 4.804, 19.117], [8.464, 1.197, 18.953], [8.488, 8.311, 18.758], [3.194, 1.004, 18.357], [1.112, 7.086, 16.84], [10.457, 4.089, 13.206], [5.823, 10.053, 17.117], [5.278, 2.608, 14.441], [5.978, 3.064, 17.195], [8.652, 10.085, 16.989], [4.071, 1.057, 15.169], [6.978, 9.4, 14.79], [2.64, 10.334, 14.248]]}, "structure_after_r2SCAN": {"cell_angstrom": [10.5, 10.5, 28.0], "elements": "O Si Si O O Si Si O O Si O O O O O O Si Si O O O O O Si O O O O O Si O O Si Si Si O O O O O Si O Si O O Si O Si O O O O O O Si Si Si O Si O Si O O O O O Si Si Si O O O O O Hf O O O O O Hf O Hf O Hf O O O O Hf O O O O O Hf O Hf Hf O Hf O O Hf Hf O O O O Hf O O Hf O O Hf Hf O Hf Hf O Hf Hf O O O Hf O O O O Hf O Hf O O Hf Hf O O O O O O O Ba O In O O O Ba In", "tags": "100010010110110111110011000011111010011100101100100110011100101100100111222212212121221211222221122221211212112212211212111111212112211222111111111111111", "positions_angstrom": [[4.4, 2.363, 11.019], [0.858, 0.258, 6.587], [0.683, 7.931, 6.239], [0.767, 7.976, 7.87], [6.355, 2.364, 12.717], [5.648, 7.048, 6.494], [1.409, 3.101, 6.652], [4.199, 6.338, 13.555], [6.904, 7.275, 5.442], [3.952, 3.912, 11.232], [9.457, 0.677, 11.722], [8.52, 2.298, 8.115], [5.21, 4.689, 11.913], [5.584, 0.086, 11.731], [2.857, 6.079, 7.959], [9.789, 9.182, 12.896], [2.232, 6.625, 15.574], [5.856, 1.667, 11.403], [6.889, 0.774, 14.976], [2.215, 8.82, 9.903], [10.346, 3.455, 6.394], [1.143, 9.414, 5.705], [2.745, 4.344, 12.33], [9.203, 9.549, 11.354], [4.306, 6.373, 5.838], [8.108, 4.556, 6.893], [7.948, 8.412, 7.526], [8.141, 2.042, 5.642], [7.637, 8.98, 11.43], [7.928, 2.824, 9.526], [0.654, 5.128, 9.311], [1.745, 5.974, 14.117], [5.342, 5.163, 13.498], [8.178, 8.204, 5.906], [6.054, 9.264, 10.94], [1.36, 10.481, 8.11], [1.685, 6.778, 5.712], [3.31, 4.383, 9.838], [6.284, 9.64, 9.429], [3.02, 9.383, 12.365], [8.206, 0.493, 6.195], [6.148, 6.028, 7.642], [10.115, 0.288, 13.209], [6.993, 0.261, 7.29], [9.822, 4.346, 15.374], [3.138, 8.367, 11.17], [1.627, 2.932, 8.239], [8.802, 3.104, 6.718], [10.071, 9.244, 9.997], [5.395, 8.51, 7.223], [6.852, 3.969, 9.144], [9.163, 3.551, 10.311], [4.82, 8.204, 10.97], [9.749, 0.4, 6.71], [2.838, 5.842, 6.365], [2.104, 4.654, 8.811], [9.692, 5.154, 10.11], [1.121, 0.637, 13.56], [6.639, 9.308, 7.959], [1.596, 1.596, 6.019], [8.058, 1.858, 15.108], [2.412, 4.269, 6.08], [6.741, 5.867, 13.817], [7.05, 1.715, 10.294], [9.667, 7.594, 5.716], [8.064, 9.692, 5.2], [2.781, 5.933, 12.862], [0.899, 9.18, 8.96], [7.376, 5.182, 8.21], [8.567, 5.865, 9.123], [7.619, 3.333, 14.698], [2.569, 6.879, 11.588], [4.412, 5.783, 20.777], [4.082, 7.532, 22.588], [2.934, 9.283, 22.162], [6.891, 4.033, 22.542], [2.669, 8.156, 15.374], [9.335, 7.536, 22.586], [6.934, 9.286, 20.583], [0.573, 2.12, 17.069], [0.27, 0.533, 21.056], [3.267, 5.693, 16.454], [5.526, 4.032, 21.064], [8.917, 5.676, 17.296], [2.936, 2.282, 22.16], [1.639, 4.038, 22.538], [0.542, 9.337, 16.942], [6.94, 5.777, 20.581], [9.335, 1.157, 14.357], [6.997, 9.22, 18.419], [4.41, 2.283, 20.769], [4.408, 9.286, 20.778], [9.661, 5.786, 20.773], [1.637, 0.533, 22.528], [9.334, 4.038, 22.589], [1.847, 9.162, 18.524], [3.057, 7.63, 18.507], [8.19, 5.783, 22.166], [5.525, 0.535, 21.067], [9.332, 0.529, 22.584], [8.188, 2.284, 22.171], [8.559, 2.024, 16.692], [1.684, 2.287, 20.576], [2.056, 2.375, 18.398], [4.59, 4.163, 17.098], [6.94, 2.284, 20.584], [3.392, 2.49, 16.889], [9.66, 2.287, 20.78], [0.542, 0.466, 19.003], [9.788, 0.423, 17.443], [9.654, 9.283, 20.767], [6.893, 7.533, 22.534], [7.993, 5.335, 15.335], [1.684, 9.28, 20.575], [1.689, 5.783, 20.576], [7.093, 2.234, 18.494], [9.822, 3.787, 17.287], [4.079, 0.538, 22.588], [7.216, 5.843, 18.531], [2.936, 5.782, 22.164], [3.154, 4.236, 18.608], [4.612, 0.628, 17.089], [2.039, 5.968, 18.452], [6.396, 5.37, 16.689], [0.66, 4.127, 18.768], [4.828, 4.075, 14.64], [0.275, 4.037, 21.061], [8.731, 7.202, 15.279], [1.641, 7.535, 22.533], [9.93, 5.669, 11.574], [0.492, 7.502, 18.921], [8.188, 9.282, 22.164], [6.89, 0.537, 22.543], [9.662, 7.666, 17.027], [5.922, 7.449, 18.951], [4.081, 4.029, 22.583], [0.274, 7.537, 21.058], [5.522, 7.534, 21.064], [8.337, 3.777, 18.662], [5.699, 0.618, 18.912], [5.77, 4.064, 18.874], [8.268, 0.542, 18.764], [8.319, 7.642, 18.551], [2.979, 0.352, 18.209], [0.97, 6.485, 16.627], [10.494, 3.72, 12.984], [5.68, 9.442, 16.914], [5.337, 2.086, 14.441], [5.824, 2.352, 16.856], [8.482, 9.425, 16.812], [4.085, 0.502, 15.059], [6.777, 8.732, 14.612], [2.57, 9.847, 14.238]]}, "run_times": ["melt and quench of 2 cells with the learned potential PET-MAD, 64 runs (153 atoms): 2,117 to 4,718 s each on 4 vCPUs (AMD EPYC, Intel Xeon).", "r²SCAN relaxation, 128 runs (153 atoms): 93 to 873 s each on 16 vCPUs (AMD EPYC, Intel Xeon).", "HSE06 single point, 4 runs (153 atoms): 339 to 853 s each on 16 vCPUs (AMD EPYC, Intel Xeon)."]}